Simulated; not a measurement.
{"formula": "Cs2S3", "space_group": "Cmc2_1", "property": "spin–orbit splittings at the band edges", "method": {"name": "r²SCAN with spin–orbit coupling", "program": "dft", "known_error": "In our tests on 11 semiconductors with no atom heavier than tellurium, r²SCAN's split-off energies were typically 5% under the measured ones (in Carrier and Wei, arXiv:cond-mat/0403409), while its gaps are usually too narrow, and its spin splittings have had only one test against measurement (Sakano et al., arXiv:1205.3005)."}, "notes": ["The bands, and so the gap, were made self-consistent with spin–orbit coupling, with no atom moved.", "Coordinates of k are in the reciprocal axes of the conventional cell.", "The remaining notes are on the crystal's structure and ground state.", "The gap in r²SCAN+rVV10 is typically 20 to 30% too narrow, by our tests."], "structure": {"cell": {"a": 7.619, "b": 11.006, "c": 7.957}, "sites": [["Cs", "4a", 0, 0.0704, 0], ["Cs", "4a", 0, 0.3983, 0.7738], ["S", "4a", 0, 0.2938, 0.3053], ["S", "8b", 0.2204, 0.3346, 0.1599]], "relaxed_in": "r²SCAN+rVV10", "starting_structure": "a measured one from the Crystallography Open Database"}, "values": {"r²SCAN_gap_without_the_coupling_eV": 1.66, "r²SCAN_gap_with_the_coupling_eV": 1.65, "valence_top_at": "near k = (0.63, 0, 0)", "conduction_bottom_at": "zone-boundary point k = (0, 1, 0)", "valence_spin_splitting_meV": 10, "conduction_spin_splitting_meV": 0, "conduction_spin_splitting_coefficient_α_eV_Å": "under 0.05"}, "ground_state": {"method": "r²SCAN+rVV10", "program": "dft", "energy_above_hull_meV_per_atom": 0, "magnetic_order": "none"}, "notes_on_the_results": {"notes": ["Without the coupling, neither edge is a threefold level that lies clear of the other bands, so no split-off energy is given.", "Spins at the valence edge: the band's two branches lie 10 meV apart, with their spins along [0 1 0]. The edge is a valley away from the k-points at which time reversal makes them meet, so it has no linear coefficient.", "Spins at the conduction edge: the band's two branches lie within 1 meV of each other. Near the zone-boundary point k = (0, 1, 0) they have no splitting that is linear in k, or one with a coefficient under 0.05 eV Å. The fit gives about 0.023, which is too small to be resolved here."]}, "run_times": {"this_property": ["r²SCAN single point, 2 runs (10 atoms): 12 s (36 k-points) and 18 s (128 k-points) on 4 vCPUs (AMD EPYC).", "r²SCAN single point with band energies, 2 runs (10 atoms, 36 k-points): 12 s (bands at 10 k-points) and 24 s (bands at 56 k-points) on 4 vCPUs (AMD EPYC).", "r²SCAN+SOC single point with band energies (10 atoms, 36 k-points, with a search for the band edges over many further k-points): 37 s on 16 vCPUs (AMD EPYC).", "Together these used 14 vCPU-minutes."]}}